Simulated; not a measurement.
{"formula": "CaMnFeP2", "space_group": "I-4m2", "property": "Bader charges", "method": {"name": "r²SCAN, with Bader's analysis of the density", "program": "our DFT code", "known_error": "In our tests on over 100 crystals, our DFT code's and VASP's mean charges of an element differed by 0.01 e in the median, and by about 0.3 e at most, in perchlorates, where our DFT code's match a calculation with all the electrons."}, "notes": ["A Bader charge is not an oxidation state: in a salt it's usually smaller, and in an alloy it also counts how the atoms share the space.", "Our own script averages the atoms' charges, and gives any maximum of the density on a bond between two like atoms of a non-metal or metalloid to those atoms.", "Electrons between the atoms, as in an electride, count as an atom's unless the density has a maximum there.", "The remaining notes are on the crystal's structure and ground state.", "r²SCAN puts the magnetic metals Cr, Fe and Co too low in energy beside many of their compounds, so one that has been made can seem unstable, most of all where that element is among its competing phases.", "r²SCAN can give a metal moments that are too large, or that the real one lacks, and can choose the wrong order."], "caution": "The crystal's structure or ground state is in some doubt; see the notes after the results.", "structure": {"cell": {"a": 3.873, "c": 11.173}, "sites": [["Ca", "2a", 0, 0, 0], ["Mn", "2c", 0, 0.5, 0.25], ["Fe", "2d", 0, 0.5, 0.75], ["P", "4e", 0, 0, 0.3636]], "relaxed_in": "r²SCAN", "starting_structure": "a calculated one from the Open Quantum Materials Database"}, "values": {"mean_charges_e": {"Ca": 1.46, "Mn": 0.73, "Fe": 0.39, "P": -1.29}, "mean_basin_volumes_Å3": {"Ca": 13.7, "Mn": 11.6, "Fe": 12.4, "P": 23.1}}, "ground_state": {"method": "r²SCAN", "program": "our DFT code", "energy_above_hull_meV_per_atom": 84, "magnetic_order": "ferrimagnetic", "kind_of_order_is_decided_in_this_method": false}, "notes_on_the_results": {"notes": ["The remaining notes are on the crystal's structure and ground state.", "The magnetic order is undecided, since the lowest states are too close to rank with confidence."]}, "run_times": {"this_property": ["Our DFT code, r²SCAN single point with Bader charges (5 atoms, 1,176 k-points, spin-polarised): 63 s on 4 vCPUs (AMD EPYC)."]}}